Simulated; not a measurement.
{"formula": "TiCo", "space_group": "Pm-3m", "property": "relaxed structure and ground state", "method": {"name": "PBE", "program": "VASP 6.6.1", "in_general": "The crystal is relaxed with density functional theory in VASP, a plane-wave PAW code, using PBE, a GGA functional, with spin. DFT starts from a learned potential's guess (PET-MAD or PET-OMat) where that lies near the starting structure, and from the starting structure too where the guess goes far. A few collinear magnetic orders are tried wherever a moment survives, and the relaxation keeps the starting symmetry unless such an order lowers it. All this is at 0 K, for perfectly ordered crystals, without zero-point energy, spin–orbit coupling, a Hubbard U or long-range dispersion forces. VASP gives the energies, forces and stresses, and our own optimiser moves the atoms and the cell, with the stress corrected for the finite cutoff."}, "values": {"volume_Å3_per_atom": 13.3, "density_g_per_cm3": 6.67, "formation_energy_eV_per_atom": -0.405, "band_gap_eV": 0.0, "magnetic_order": "ferromagnetic", "net_spin_moment_μB_per_formula_unit": 0.87, "largest_atomic_spin_moment_μB": 0.98}, "structure": {"cell": {"a": 2.985}, "sites": [["Ti", "1a", 0, 0, 0], ["Co", "1b", 0.5, 0.5, 0.5]], "relaxed_in": "PBE", "starting_structure": "a calculated one from the Materials Project", "before_relaxation": {"space_group": "Pm-3m", "cell": {"a": 2.986}, "sites": [["Ti", "1a", 0, 0, 0], ["Co", "1b", 0.5, 0.5, 0.5]]}}, "notes_on_the_results": {"notes": ["Relaxed TiCo: space group Pm-3m, 2 atoms in the primitive cell, 13.30 Å³ per atom, 6.67 g/cm³", "Neighbours: Ti has 8 Co at 2.58 Å and 6 Ti at 2.98 Å. Co has 8 Ti at 2.58 Å and 6 Co at 2.98 Å.", "Formation energy: −0.405 eV per atom, from hcp Ti (space group P6_3/mmc) and ferromagnetic hcp Co (space group P6_3/mmc).", "Magnetism: ferromagnetic, with a net moment of 0.87 μB per formula unit (μ₀M = 0.382 T). The moments within atomic spheres, whose radii are about 0.4 of each atom's shortest bond and so grow with it, are Ti −0.04, Co 0.98 μB.", "This is the lowest state found from seven collinear starts. On the structure relaxed from parallel spins, rougher runs with fewer k-points give the states these energies in meV per Co, by the share of Co–Co pairs that are opposed: parallel, 0; 1/6 at 2.99 Å, +19.4; 1/3 at 2.99 Å, +31; all at 2.99 Å (0.6 μB on Co), +32. With each relaxed and with the full k-points, the best other state lies 6.5 meV per Co higher. The best other state turns over less often than the simplest orders do, as with two layers up and two down, or unevenly, as with one spin in four. The lowest of those simplest orders lies at +28 meV per Co with the full k-points. The list leaves out further states, from +36 up.", "Band gap (PBE): none, so it is a metal. The density of states at the Fermi level, averaged over about 0.1 eV, is 0.81 per eV per atom. Its spin polarisation is 60%, in favour of the majority spin."]}, "run_times": {"this_calculation": ["VASP, PBE single point, 10 runs: from 11 s (2 atoms, 1,458 k-points, light settings) to 5.4 min (8 atoms, 1,728 k-points, spin-polarised) on 16 vCPUs, summing to 12 min.", "The learned potential PET-OMat, finite-difference Hessian to precondition DFT's relaxation, 6 runs: from 6 s to 9 s (both of those: 4 atoms) on 4 vCPUs (AMD EPYC), summing to 47 s.", "VASP, PBE relaxation, 6 runs (spin-polarised): from 41 s (2 atoms, 2,048 k-points, 2 steps) to 3.8 min (4 atoms, 1,944 k-points, 3 steps) on 16 vCPUs, summing to 11 min.", "VASP, PBE single point with band energies (2 atoms, 6,912 k-points, bands at 146 k-points, spin-polarised): 40 s on 16 vCPUs (Intel Xeon).", "Together these used 6.3 vCPU-hours."]}}